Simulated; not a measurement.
{"formula": "Sr4SbAsO", "space_group": "I4mm", "property": "point defect", "of": {"defect": "O vacancy"}, "method": {"name": "DD-RSH-CAM supercell at one k-point, with the atoms held where r²SCAN+rVV10 left them after a search in PBEsol, and corrected for its size", "program": "VASP 6.6.1, with our DFT code for the band gap and the permittivities, and pydefect 0.10.1 for the correction", "known_error": "Seven anion vacancies' levels were 0.2 eV from measured ones on average."}, "notes": ["Charges from +2 to 0 were calculated, in a supercell of 56 atoms whose images lie 9.7 Å apart. There, at one mean-value k-point, away from Γ, VASP relaxed five defect structures with PBEsol, and then, with r²SCAN+rVV10, the best at each charge that the defect held. A relaxation stops, often at its first step in the second functional, once it is predicted to gain under 4 meV more in the first or 8 meV in the second, and that gain is counted. One that runs out of steps may have up to 50 meV left. The size correction (after Kumagai and Oba) uses a static permittivity of 14 to 21 by axis.", "In our tests on nine oxides of Zn, Cd or main-group metals, DD-RSH-CAM's gap was always wider than the measured one, by 0.7 eV on average. So this gap may be too wide, and levels may lie nearer one edge or both than is given.", "The remaining notes are on the crystal's structure and ground state.", "The gap in r²SCAN+rVV10 is typically 20 to 30% too narrow, by our tests.", "With spin–orbit coupling a gap in r²SCAN+rVV10 is usually too narrow, so it needn't be nearer the real one than the gap without."], "caution": "Some of these results are doubtful; see the notes after them.", "values": {"host_band_gap_eV": 1.95, "stable_charges": [2, 1, 0], "further_charges_may_be_stable": true, "transition_levels": [{"charges": "+2/+1", "above_valence_band_eV": 0.35, "below_conduction_band_eV": 1.6}, {"charges": "+1/0", "above_valence_band_eV": 1.68, "below_conduction_band_eV": 0.27}]}, "structure": {"cell": {"a": 4.871, "c": 17.063}, "sites": [["Sr", "2a", 0, 0, 0], ["Sr", "2a", 0, 0, 0.3498], ["Sr", "4b", 0, 0.5, 0.1608], ["Sb", "2a", 0, 0, 0.8039], ["As", "2a", 0, 0, 0.5317], ["O", "2a", 0, 0, 0.1465]], "relaxed_in": "r²SCAN+rVV10", "starting_structure": "a calculated one, made by putting other elements into a structure from the Materials Project or the Crystallography Open Database and relaxing it with the learned potential PET-OMat"}, "ground_state": {"method": "r²SCAN+rVV10", "program": "our DFT code", "energy_above_hull_meV_per_atom": 0, "magnetic_order": "none"}, "notes_on_the_results": {"notes": ["VASP then ran DD-RSH-CAM on three of the defect's structures and on the perfect cell, with the atoms held. Those are the states that were stable in r²SCAN or might become so, and the hybrid hasn't tested any other charge. The valence-band top is the perfect cell's highest level, moved by r²SCAN's step from its k-point to the true top, and the gap of 2.0 eV is DD-RSH-CAM's by our DFT code. These values leave out spin–orbit coupling, which narrows the ground state's gap by 0.13 eV. DD-RSH-CAM's share of exact exchange falls from 100% at short range to 14% at long range, which is the inverse of the crystal's electronic permittivity, and is half way between at 0.4 Å.", "As the Fermi level rises through the gap, the defect's charge goes from +2 to +1, then 0. (+2/+1) lies 0.35 eV above the valence-band top and 1.60 eV below the conduction-band bottom. (+1/0) lies 1.68 eV above the valence-band top and 0.27 eV below the conduction-band bottom. No negative state was found to be stable in the gap.", "Counting from the valence-band top, the study from r²SCAN+rVV10's energies, in HSE06's gap of 1.7 eV, has (+2/+1) at 0.03 eV; (+1/0) at 1.48 eV. That puts (+2/+1) 1.71 eV and (+1/0) 0.26 eV below HSE06's conduction-band bottom.", "At a charge of +2, its 5 nearest Sr (at first 2.45 to 2.50 Å away) move about 0.15 Å outwards. At a charge of +1, with one unpaired electron and 74% of the atoms' spin on five Sr, its 5 nearest Sr (at first 2.45 to 2.50 Å away) move about 0.1 Å outwards. At a charge of 0, its 5 nearest Sr (at first 2.45 to 2.50 Å away) move about 0.05 Å outwards.", "No run was made at a negative charge, since the search stops where PBEsol shows no level of the defect's own for more electrons, so such a state isn't ruled out."]}, "run_times": {"this_property": ["Our DFT code, r²SCAN DFPT permittivity and Born charges with their ground state (7 atoms, 72 k-points, 486-point k-mesh for the density and further k-points of its own for the field's response): 2.5 min on 4 vCPUs (AMD EPYC).", "Our DFT code, RPA@r²SCAN dielectric matrix at one q-point with its ground state (7 atoms, 9 k-points, 844 empty bands, 150 eV screening cutoff): 44 s on 16 vCPUs (Intel Xeon).", "Our DFT code, DD-RSH-CAM single point (7 atoms, 72 k-points): 34 s on 16 vCPUs (Intel Xeon).", "Our DFT code, r²SCAN single point, 2 runs (7 atoms): 9 s (75 k-points) and 14 s (243 k-points) on 4 vCPUs (AMD EPYC).", "Our DFT code, r²SCAN single point with band energies, 6 runs (7 atoms, 75 k-points): from 7 s (bands at 6 k-points) to 19 s (bands at 50 k-points) on 4 vCPUs (AMD EPYC), summing to 62 s.", "Our DFT code, HSE06 single point (7 atoms, 72 k-points): 33 s on 16 vCPUs (AMD EPYC).", "Our DFT code, r²SCAN single point with band energies (7 atoms, 147 k-points, bands at 4 k-points): 13 s on 4 vCPUs (Intel Xeon).", "Our DFT code, r²SCAN DFPT Γ-point phonons, permittivity and Born charges with their ground state (7 atoms, 72 k-points, 576-point k-mesh for the density and further k-points of its own for the field's response): 1.9 min on 16 vCPUs (Intel Xeon).", "pydefect, finite-size charge corrections, 7 runs: 2 to 3 s each on 4 vCPUs, summing to 16 s.", "Its runs, timed or not, include those on the perfect crystal, and the semilocal search for the defect's structures."]}}